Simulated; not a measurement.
{"formula": "Ac5Am", "space_group": "Cmmm", "property": "relaxed structure and formation energy", "method": {"name": "r²SCAN", "program": "dft", "known_error": "On compounds of Pa to Cm in our tests, with or without rVV10, it missed over 50 measured formation enthalpies by 0.07 to 0.08 eV per atom and 147 volumes by 2.2% on average."}, "notes": ["DFT took every step of the relaxation. No distortion of lower symmetry was looked for, except any that an order of spins or orbitals brings, so the crystal may be unstable against one.", "The values with spin–orbit coupling rest on a further run, with no atom moved and the spins started along c. All the others leave it out. With Pa to Cm we haven't tested the coupling's effect on the formation energy against measurement, and it can differ much between functionals and between programs.", "The hull is built from a list of measured and predicted phases of these elements, in the same method. Most of those were relaxed by a learned potential and then loosely by DFT, which in a few left the potential's cell as it was.", "In our tests the cohesive energies of Th to Cm missed by up to 1 eV per atom.", "The density takes Am's mass number as 243.", "The states at the Fermi level are averaged over about 0.1 eV.", "A label such as Ac1 counts that element's sites, in the structure's order.", "Our list of phases has no other structure of this formula, so none was compared.", "Nearly all the compounds of Am from which the hull is built are copies of like elements' compounds, so a missing competing phase is likelier than usual.", "A partly filled 5f shell has several states in r²SCAN, and a calculation can end in one that is up to 0.1 eV per atom above the lowest, with another gap and another ranking of the magnetic orders. In our tests, r²SCAN's volumes for metals with moments on americium ran from 4 to 15% too large. In our tests against measurement, r²SCAN bound trivalent americium too weakly, by about 0.8 eV for each Am atom, and tetravalent by 0.4. So it can make americium divalent where it really isn't.", "The moments on americium are the spins alone, without the orbital moment. In trivalent americium, the usual kind, the orbital moment cancels the spin, so americium may really have no moment.", "DFT can miss strong correlation in the 5f bands of americium, so the real states at the Fermi level may be quite different.", "r²SCAN can give a metal moments that are too large, or that the real one lacks, and can choose the wrong order."], "values": {"formation_energy_eV_per_atom": -0.015, "energy_above_hull_meV_per_atom": 1, "cohesive_energy_eV_per_atom": 3.33, "band_gap_eV": 0.0, "states_at_fermi_level_per_eV_per_atom": 1.16, "unenhanced_sommerfeld_coefficient_mJ_per_K2_per_mol_of_atoms": 2.73, "density_g_per_cm3": 8.56, "volume_Å3_per_atom": 44.57, "magnetic_order": "ferromagnetic", "kind_of_order_is_decided_in_this_method": true, "net_moment_μB_per_formula_unit": 8.13, "formation_energy_with_spin_orbit_eV_per_atom": -0.003, "band_gap_with_spin_orbit_eV": 0.0, "states_at_fermi_level_with_spin_orbit_per_eV_per_atom": 1.2, "dimensions_of_bonding": 3, "is_polar": false, "nearest_neighbours_Å": {"Ac–Ac": 3.97, "Ac–Am": 3.97}, "neighbours": {"Ac1": "8 Ac at 3.97 Å and 4 Am at 4.00 Å [cuboctahedron]", "Ac2": "10 Ac (6 at 3.97 and 4 at 4.00 Å) and 2 Am at 3.97 Å [cuboctahedron]", "Ac3": "10 Ac (6 at 3.97 and 4 at 4.00 Å) and 2 Am at 3.97 Å [cuboctahedron]", "Am": "12 Ac (8 at 3.97 and 4 at 4.00 Å) [cuboctahedron]"}, "lowest_mixture_of_other_formulas": [{"formula": "Ac", "space_group": "P6_3/mmc", "share_of_atoms": 0.667, "formation_energy_eV_per_atom": -0.018, "lies_below_the_elements_reference": true, "structure_is_from": "the Materials Project"}, {"formula": "AcAm", "space_group": "P6_3/mmc", "share_of_atoms": 0.333, "formation_energy_eV_per_atom": -0.01, "structure_is_by_analogy": true}], "energy_above_that_mixture_meV_per_atom": 1}, "structure": {"cell": {"a": 5.653, "b": 16.749, "c": 5.649}, "sites": [["Ac", "2a", 0, 0, 0], ["Ac", "4i", 0, 0.3333, 0], ["Ac", "4j", 0, 0.1667, 0.5], ["Am", "2c", 0.5, 0, 0.5]], "relaxed_in": "r²SCAN", "before_relaxation": {"source": "a guess, made by putting other elements into another crystal's structure, with its cell estimated from like compounds, by learned potentials and a fit to DFT's volumes", "space_group": "Cmmm", "cell": {"a": 5.67, "b": 16.919, "c": 5.701}, "sites": [["Ac", "2a", 0, 0, 0], ["Ac", "4i", 0, 0.3322, 0], ["Ac", "4j", 0, 0.1652, 0.5], ["Am", "2c", 0.5, 0, 0.5]]}}, "notes_on_the_results": {"notes": ["The formation energy is relative to fcc Ac and distorted double hcp Am (antiferromagnetic in r²SCAN, unlike the real metal).", "The relaxed crystal is itself among the listed phases, one built by analogy with a form of EuAc₅.", "Actinium and americium have no stable isotopes, so this crystal is radioactive."]}, "run_times": {"relaxation_and_ground_state": ["r²SCAN single point, 3 runs (6 atoms, spin-polarised): from 42 s (36 k-points) to 84 s (192 k-points, light settings) on 4 vCPUs (Intel Xeon), summing to 3.3 min.", "r²SCAN single point, 6 runs (spin-polarised, light settings): from 43 s (12 atoms, 80 k-points) to 2.2 min (24 atoms, 40 k-points) on 16 vCPUs (Intel Xeon), summing to 7.8 min.", "r²SCAN relaxation, 6 runs (spin-polarised): from 3.6 min (6 atoms, 324 k-points, 7 steps) to 15 min (24 atoms, 108 k-points, 4 steps) on 16 vCPUs (Intel Xeon), summing to 52 min.", "r²SCAN single point with band energies (6 atoms, 324 k-points, bands at 149 k-points, spin-polarised): 37 s on 16 vCPUs (AMD EPYC).", "r²SCAN single point with density of states (6 atoms, 75 k-points, 600-point k-mesh for the density of states, spin-polarised): 48 s on 16 vCPUs (Intel Xeon).", "r²SCAN+SOC single point with density of states (6 atoms, 75 k-points, 600-point k-mesh for the density of states): 3.5 min on 16 vCPUs (Intel Xeon).", "Together these used 18 vCPU-hours."]}}